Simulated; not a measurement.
{"formula": "Ca4GdO(BO3)3", "space_group": "Cm", "property": "relaxed structure and ground state", "method": {"name": "rVV10", "program": "VASP 6.6.1", "in_general": "The crystal is relaxed with density functional theory in VASP, a plane-wave PAW code, using rVV10, a nonlocal van der Waals functional, with spin. DFT starts from a learned potential's guess (PET-MAD or PET-OMat) where that lies near the starting structure, and from the starting structure too where the guess goes far. A few collinear magnetic orders are tried wherever a moment survives, and the relaxation keeps the starting symmetry unless such an order lowers it. All this is at 0 K, for perfectly ordered crystals, without zero-point energy, spin–orbit coupling or a Hubbard U. VASP gives the energies, forces and stresses, and our own optimiser moves the atoms and the cell, with the stress corrected for the finite cutoff."}, "caution": "Some of these results are doubtful; see the notes after them.", "structure": {"cell": {"a": 8.12, "b": 16.121, "c": 3.566, "beta": 101.13}, "sites": [["Ca", "4b", 0, 0.1128, 0], ["Ca", "4b", 0.123, 0.3174, 0.3281], ["Gd", "2a", 0.3597, 0, 0.6721], ["B", "2a", 0.7346, 0, 0.3729], ["B", "4b", 0.3092, 0.1948, 0.7543], ["O", "2a", 0.1838, 0, 0.0913], ["O", "2a", 0.5601, 0, 0.2738], ["O", "4b", 0.1516, 0.1723, 0.5565], ["O", "4b", 0.3203, 0.4252, 0.422], ["O", "4b", 0.3277, 0.2693, 0.9503], ["O", "4b", 0.4474, 0.1432, 0.7519]], "relaxed_in": "rVV10", "starting_structure": "a measured one from the Crystallography Open Database", "before_relaxation": {"space_group": "Cm", "cell": {"a": 8.078, "b": 15.981, "c": 3.552, "beta": 101.26}, "sites": [["Ca", "4b", 0, 0.1127, 0], ["Ca", "4b", 0.1203, 0.3184, 0.3258], ["Gd", "2a", 0.3585, 0, 0.6737], ["B", "2a", 0.7347, 0, 0.3748], ["B", "4b", 0.3076, 0.1944, 0.7556], ["O", "2a", 0.1844, 0, 0.0949], ["O", "2a", 0.5609, 0, 0.2824], ["O", "4b", 0.151, 0.1724, 0.5591], ["O", "4b", 0.3196, 0.4254, 0.4227], ["O", "4b", 0.3275, 0.2684, 0.951], ["O", "4b", 0.4447, 0.143, 0.7518]]}}, "values": {"volume_Å3_per_atom": 12.72, "density_g_per_cm3": 3.7, "formation_energy_eV_per_atom": -3.176, "band_gap_eV": 3.21, "least_direct_gap_eV": 3.21, "magnetic_order": "ferromagnetic", "net_spin_moment_μB_per_formula_unit": 7.0, "largest_atomic_spin_moment_μB": 6.78}, "measured": ["Measured at an unlisted temperature: a = 8.078 Å, b = 15.981 Å, c = 3.552 Å and β = 101.26° (Mougel et al., Journal of Materials Chemistry, 1998; COD 7209446). The relaxed volume is 1.9% larger. In the measured cell, the relaxed fractional coordinates put every atom within 0.03 Å of its measured place."], "notes_on_the_results": {"notes": ["Relaxed Ca₄GdO(BO₃)₃: space group Cm, 18 atoms in the primitive cell, 12.72 Å³ per atom, 3.70 g/cm³", "Neighbours: Ca1 has 6 O at 2.33 to 2.38 Å [CaO₆ octahedron, angles 80 to 101°]. Ca2 has 7 O at 2.34 to 2.88 Å [1 more O at 2.99 Å]. Gd has 6 O at 2.26 to 2.43 Å [GdO₆ octahedron, angles 76 to 104°; 2 more O at 3.24 Å]. B1 and B2 have 3 O at 1.38 to 1.40 Å. O1 has 2 Gd at 2.26 and 2.28 Å and 2 Ca at 2.33 Å. O2 has 1 B at 1.39 Å and 2 Gd at 2.36 and 2.43 Å. O3 and O4 have 1 B at 1.38 to 1.39 Å and 3 Ca at 2.33 to 2.47 Å. O5 has 1 B at 1.38 Å and 4 Ca at 2.35 to 2.88 Å. O6 has 1 B at 1.40 Å, 2 Ca at 2.35 and 2.36 Å and 1 Gd at 2.42 Å. The shortest Ca–B distance is 2.76 Å, Ca–Ca 3.57 Å, Gd–Gd 3.57 Å and Ca–Gd 3.81 Å.", "Formation energy: −3.176 eV per atom, from fcc Ca (space group Fm-3m), hcp Gd (space group P6_3/mmc, antiferromagnetic in rVV10, unlike the real metal), α-rhombohedral B (space group R-3m) and O₂ molecules.", "Magnetism: undecided, since the lowest states are too close to rank with confidence. One has opposed spins and no net moment, and the results here are for another, which is ferromagnetic, with a net moment of 7.00 μB per formula unit (μ₀M = 0.356 T). The moments within atomic spheres, whose radii are about 0.4 of each atom's shortest bond and so grow with it, are Gd 6.78 μB.", "No state is clearly lower than this one, of those found from seven collinear starts. On the structure relaxed from parallel spins, rougher runs with fewer k-points give the states these energies in meV per Gd, by the share of Gd–Gd pairs that are opposed: all at 3.57 Å, all at 8.12 Å and half at 9.03 Å, −4.3; all at 3.57 Å, none at 8.12 Å and none at 9.03 Å, −3.8; half at 3.57 Å, all at 8.12 Å and half at 9.03 Å, −3.0; all at 3.57 Å, none at 8.12 Å and all at 9.03 Å, −2.1; parallel, 0. With the full k-points, and relaxed only where that promised a gain, the best other state lies 3.9 meV per Gd lower. That is within these runs' error, and here parallel spins are shown. The list leaves out further states, from −2.1 up.", "Band gap (rVV10): 3.21 eV, direct, at Γ. Both edges belong to the minority spin."]}, "run_times": {"this_calculation": ["VASP, rVV10 single point, 14 runs (spin-polarised): from 56 s (18 atoms, 20 k-points, light settings) to 14 min (72 atoms, 8 k-points, light settings) on 32 vCPUs, summing to 60 min.", "The learned potential PET-OMat, finite-difference Hessian to precondition DFT's relaxation (18 atoms): 13 s on 4 vCPUs (AMD EPYC).", "VASP, rVV10 relaxation (18 atoms, 20 k-points, spin-polarised, 3 steps): 5.5 min on 32 vCPUs (AMD EPYC).", "VASP, rVV10 single point with band energies (18 atoms, 80 k-points, bands at 99 k-points, spin-polarised): 5.0 min on 32 vCPUs (AMD EPYC).", "Together these used 37 vCPU-hours."]}}